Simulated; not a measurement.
{"formula": "Pt2SnS6", "space_group": "C2/m", "property": "spin–orbit splittings at the band edges", "method": {"name": "r²SCAN with spin–orbit coupling", "program": "dft", "known_error": "In our tests on 11 semiconductors with no atom heavier than tellurium, r²SCAN's split-off energies were typically 5% under the measured ones (in Carrier and Wei, arXiv:cond-mat/0403409), while its gaps are usually too narrow, and its spin splittings have had only one test against measurement (Sakano et al., arXiv:1205.3005)."}, "notes": ["The bands, and so the gap, were made self-consistent with spin–orbit coupling, with no atom moved.", "The crystal has an inversion, which with time reversal keeps every level twofold, so no band's spins are split.", "Coordinates of k are in the reciprocal axes of the conventional cell.", "The remaining notes are on the crystal's structure and ground state.", "The gap in r²SCAN+rVV10 is typically 20 to 30% too narrow, by our tests."], "structure": {"cell": {"a": 11.417, "b": 3.579, "c": 9.937, "beta": 113.78}, "sites": [["Pt", "4i", 0.3312, 0, 0.6641], ["Sn", "2a", 0, 0, 0], ["S", "4i", 0.0165, 0, 0.2647], ["S", "4i", 0.3206, 0, 0.42], ["S", "4i", 0.3257, 0, 0.9016]], "relaxed_in": "r²SCAN+rVV10", "starting_structure": "a calculated one from the Alexandria database"}, "values": {"r²SCAN_gap_without_the_coupling_eV": 1.43, "r²SCAN_gap_with_the_coupling_eV": 1.44, "valence_top_at": "near k = (0, 0.08, 0)", "conduction_bottom_at": "near k = (0.01, 0.28, −0.01)", "valence_spin_splitting_meV": 0, "valence_spin_splitting_coefficient_α_eV_Å": 0, "conduction_spin_splitting_meV": 0, "conduction_spin_splitting_coefficient_α_eV_Å": 0}, "ground_state": {"method": "r²SCAN+rVV10", "program": "dft", "energy_above_hull_meV_per_atom": 0, "magnetic_order": "none"}, "notes_on_the_results": {"notes": ["Without the coupling, neither edge is a threefold level that lies clear of the other bands, so no split-off energy is given."]}, "run_times": {"this_property": ["r²SCAN single point, 2 runs (9 atoms): 9 s (54 k-points) and 17 s (240 k-points) on 4 vCPUs (AMD EPYC).", "r²SCAN single point with band energies, 4 runs (9 atoms, 54 k-points): from 10 s (bands at 15 k-points) to 17 s (bands at 103 k-points) on 4 vCPUs (AMD EPYC), summing to 50 s.", "r²SCAN+SOC single point with band energies (9 atoms, 54 k-points, with a search for the band edges over many further k-points): 9 s on 16 vCPUs (AMD EPYC).", "Together these used 7.5 vCPU-minutes."]}}